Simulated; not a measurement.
{"formula": "Sc2TaWC4", "space_group": "P2/m", "property": "electric field gradients and quadrupole couplings", "method": {"name": "r²SCAN", "program": "dft", "known_error": "In our tests on 74 crystals, 83 quadrupole couplings of various elements lay typically 10% from the measured ones, and within 25% four times in five, though small ones can be far off."}, "notes": ["The gradients are for atoms at rest. Vzz is the tensor's principal value of largest size. A coupling is the size of eQVzz/h, for the isotope's tabulated quadrupole moment Q (Stone, IAEA, INDC(NDS)-0833, 2021). A site's number counts its element's sites in the structure's order.", "Spin–orbit coupling is left out, which can move the gradients at and beside Ta and W. In our tests it moved some heavy elements' by next to nothing, and Bi's in Bi₂Se₃ by over half.", "We haven't compared a gradient at W with measurement, so the known error doesn't cover it."], "caution": "Some of these results are doubtful; see the notes after them.", "values": {"sites": {"Sc1": {"Vzz_1e21_V_per_m2": 0.78, "asymmetry": 0.05, "Vzz_axis": "at 43° to its shortest bond (to C)", "isotope": "45Sc", "quadrupole_coupling_size_MHz": 4.14, "highest_NQR_line_MHz": 0.887}, "Sc2": {"Vzz_1e21_V_per_m2": 0.9, "asymmetry": 0.76, "Vzz_axis": "along c", "isotope": "45Sc", "quadrupole_coupling_size_MHz": 4.79, "highest_NQR_line_MHz": 0.963}, "Ta": {"Vzz_1e21_V_per_m2": -13.1, "asymmetry": 0.7, "isotope": "181Ta", "quadrupole_coupling_size_MHz": 1004, "highest_NQR_line_MHz": 204}, "W": {"Vzz_1e21_V_per_m2": -12.6, "asymmetry": 0.89}, "C1": {"Vzz_1e21_V_per_m2": -0.23, "asymmetry": 0.4}, "C2": {"Vzz_1e21_V_per_m2": -0.27, "asymmetry": 0.64}}}, "structure": {"cell": {"a": 5.468, "b": 3.155, "c": 5.58, "beta": 109}, "sites": [["Sc", "1a", 0, 0, 0], ["Sc", "1e", 0.5, 0.5, 0], ["Ta", "1f", 0, 0.5, 0.5], ["W", "1g", 0.5, 0, 0.5], ["C", "2m", 0.248, 0, 0.7326], ["C", "2n", 0.2598, 0.5, 0.2682]], "relaxed_in": "r²SCAN", "starting_structure": "a calculated one from the Alexandria database"}, "ground_state": {"method": "r²SCAN", "program": "dft", "energy_above_hull_meV_per_atom": 0, "magnetic_order": "none"}, "notes_on_the_results": {"notes": ["At Ta, W, C1 and C2, a coarser mesh of k-points may change the gradient by up to a quarter, or by 0.04 × 10²¹ V/m² where it is small.", "Where the asymmetry is near 1, Vzz's sign and axis say little."]}, "run_times": {"this_property": ["r²SCAN single point with electric field gradients, 2 runs (8 atoms): 13 s (1,920 k-points) and 24 s (4,368 k-points) on 16 vCPUs (AMD EPYC)."]}}